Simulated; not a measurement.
{"formula": "Sr2ZnPdO5", "space_group": "Cmc2_1", "property": "relaxed structure and formation energy", "method": {"name": "r²SCAN", "program": "dft", "known_error": "On oxides and halides in our tests, it missed measured formation enthalpies by 0.07 eV per atom and volumes by 1% on average. Its competing phases and elements may have used any of our builds. Put on one zero, their energies agreed within 0.13 meV per atom in nine of ten, but about one magnetic run in fifty ended in another state."}, "notes": ["The hull is built from a list of measured and predicted phases of these elements, in the same method. Most of those were relaxed by a learned potential and then loosely by DFT, which in a few left the potential's cell as it was.", "In our tests the cohesive energies of 22 transition metals missed by 0.4 eV per atom on average, and a compound carries its elements' errors in proportion.", "A label such as Sr1 counts that element's sites, in the structure's order.", "Our list of phases has no other structure of this formula, so none was compared.", "The gap of an oxide of Zn, Cd, In or tetravalent Sn in r²SCAN is often half the real one."], "caution": "Some of these results are doubtful; see the notes after them.", "structure": {"cell": {"a": 3.28, "b": 14.184, "c": 10.296}, "sites": [["Sr", "4a", 0, 0.0998, 0], ["Sr", "4a", 0, 0.1297, 0.3717], ["Zn", "4a", 0, 0.4496, 0.2193], ["Pd", "4a", 0, 0.2174, 0.6521], ["O", "4a", 0, 0.0723, 0.6232], ["O", "4a", 0, 0.2745, 0.0289], ["O", "4a", 0, 0.2989, 0.2735], ["O", "4a", 0, 0.358, 0.678], ["O", "4a", 0, 0.4989, 0.3881]], "relaxed_in": "r²SCAN", "before_relaxation": {"source": "a calculated one from the Alexandria database", "space_group": "Cmc2_1", "cell": {"a": 3.334, "b": 14.324, "c": 10.537}, "sites": [["Sr", "4a", 0, 0.0945, 0], ["Sr", "4a", 0, 0.1294, 0.3615], ["Zn", "4a", 0, 0.4439, 0.2146], ["Pd", "4a", 0, 0.2205, 0.6389], ["O", "4a", 0, 0.0741, 0.6142], ["O", "4a", 0, 0.2705, 0.0161], ["O", "4a", 0, 0.2955, 0.2584], ["O", "4a", 0, 0.3614, 0.6706], ["O", "4a", 0, 0.4979, 0.3798]]}}, "values": {"formation_energy_eV_per_atom": -1.918, "energy_above_hull_meV_per_atom": 63, "cohesive_energy_eV_per_atom": 4.51, "band_gap_eV": 0.69, "gap_is_direct": false, "least_direct_gap_eV": 1.12, "density_g_per_cm3": 5.92, "volume_Å3_per_atom": 13.3, "magnetic_order": "none", "dimensions_of_bonding": 3, "is_polar": true, "nearest_neighbours_Å": {"Zn–O": 1.87, "Pd–O": 2.01, "Sr–O": 2.44}, "neighbours": {"Sr1": "8 O (6 at 2.44 to 2.75 and 2 at 3.19 Å)", "Sr2": "8 O at 2.48 to 2.71 Å", "Zn": "5 O (3 at 1.87 to 1.94, 1 at 2.21 and 1 at 2.76 Å) [distorted ZnO₅ trigonal bipyramid; 1 more O at 3.16 Å]", "Pd": "6 O (1 at 2.01 and 5 at 2.08 Å) [PdO₆ octahedron, angles 76 to 104°]", "O1": "2 Zn at 1.94 Å, 1 Pd at 2.08 Å and 2 Sr at 2.71 and 2.75 Å", "O2": "2 Pd at 2.08 Å (104° apart) and 3 Sr (1 at 2.50 and 2 at 2.68 Å)", "O3": "2 Pd at 2.08 Å, 1 Zn at 2.21 Å and 3 Sr (1 at 2.61 and 2 at 3.19 Å)", "O4": "1 Pd at 2.01 Å, 4 Sr (2 at 2.53 and 2 at 2.59 Å) and 1 Zn at 2.76 Å", "O5": "1 Zn at 1.87 Å and 4 Sr (2 at 2.44 and 2 at 2.48 Å)"}, "shortest_distances_of_other_pairs_Å": {"Zn–Pd": 2.96, "Sr–Pd": 3.14, "Sr–Sr": 3.28, "Zn–Zn": 3.28, "Pd–Pd": 3.28, "Sr–Zn": 3.4}, "lowest_mixture_of_other_formulas": [{"formula": "Sr3ZnPdO6", "space_group": "R-3c", "share_of_atoms": 0.698, "formation_energy_eV_per_atom": -2.204, "structure_is_by_analogy": true}, {"formula": "Sr2Pd3O8", "space_group": "C2/m", "share_of_atoms": 0.206, "formation_energy_eV_per_atom": -1.389, "structure_is_from": "Alexandria"}, {"formula": "ZnO", "space_group": "P6_3mc", "share_of_atoms": 0.095, "formation_energy_eV_per_atom": -1.636, "structure_is_from": "the Materials Project"}], "energy_above_that_mixture_meV_per_atom": 63}, "notes_on_the_results": {"notes": ["DFT reaches this structure both by itself and after a learned potential has taken the relaxation's first steps. No distortion of lower symmetry was looked for, except any that an order of spins or orbitals brings, so the crystal may be unstable against one.", "With a gap as narrow as this crystal's, r²SCAN can put the wrong valley lowest, as it does in Ge.", "Through its 8 O, Sr1 shares faces with 3 Sr, edges with 3 Sr, 4 Zn and 3 Pd, and corners with 4 Sr and 3 Pd. Through its 8 O, Sr2 shares faces with 3 Sr and 1 Pd, edges with 3 Sr, 2 Zn and 2 Pd, and corners with 4 Sr, 3 Zn and 2 Pd. Through its 5 O, Zn shares edges with 6 Sr and 2 Pd, and corners with 3 Sr, 2 Zn (Zn–O–Zn 115°) and 1 Pd. Through its 6 O, Pd shares a face with 1 Sr, edges with 5 Sr, 2 Zn and 2 Pd, and corners with 5 Sr and 1 Zn.", "The formation energy is relative to fcc Sr (ferromagnetic in r²SCAN, unlike the real metal; the moments lower that metal by about 8 meV per Sr atom), hcp Zn, fcc Pd (ferromagnetic in r²SCAN, unlike the real metal; the moments lower that metal by about 10 meV per Pd atom) and O₂ molecules.", "No moments survive from a start with parallel spins.", "The band gap is indirect, from the zone-boundary point k = (0, 1, 0) to a point near k = (0.36, 0.89, 0). The least direct gap lies at a point near k = (0.37, 0.63, 0). Here k is in the reciprocal axes of the conventional cell."]}, "run_times": {"relaxation_and_ground_state": ["The learned potential PET-MAD, first guess at the structure, which DFT may not use (18 atoms): 16 s on 4 vCPUs (AMD EPYC).", "r²SCAN single point, 5 runs (18 atoms): from 38 s (81 k-points, spin-polarised) to 54 s (192 k-points) on 4 vCPUs (AMD EPYC), summing to 3.8 min.", "r²SCAN relaxation, 2 runs (18 atoms, 6 steps): 16 s (81 k-points) and 20 s (80 k-points) on 16 vCPUs (AMD EPYC).", "r²SCAN single point with band energies, 2 runs (18 atoms, 120 k-points): 17 s (bands at 27 k-points) and 32 s (bands at 124 k-points) on 16 vCPUs (AMD EPYC).", "r²SCAN single point with band energies (18 atoms, 120 k-points, bands at 22 k-points): 31 s on 4 vCPUs (AMD EPYC).", "Together these used 41 vCPU-minutes."]}}